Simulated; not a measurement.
{"formula": "YRhB4", "space_group": "I4/mmm", "property": "relaxed structure and formation energy", "method": {"name": "r²SCAN", "program": "dft", "known_error": "On alloys and other crystals with few anions or none in our tests, it missed measured formation enthalpies by 0.05 eV per atom and volumes by 1.5% on average. Its competing phases and elements may have used any of our builds. Put on one zero, their energies agreed within 0.13 meV per atom in nine of ten, but about one magnetic run in fifty ended in another state."}, "notes": ["A learned potential took the relaxation's first steps, and DFT finished it. No distortion of lower symmetry was looked for, except any that an order of spins or orbitals brings, so the crystal may be unstable against one.", "The hull is built from a list of measured and predicted phases of these elements, in the same method. Most of those were relaxed by a learned potential and then loosely by DFT, which in a few left the potential's cell as it was.", "In our tests the cohesive energies of 22 transition metals missed by 0.4 eV per atom on average, and a compound carries its elements' errors in proportion.", "The states at the Fermi level are averaged over about 0.1 eV.", "A label such as Y1 counts that element's sites, in the structure's order.", "The formation energy is relative to hcp Y (ferromagnetic in r²SCAN, unlike the real metal; the moments lower that metal by about 40 meV per Y atom), fcc Rh and α-rhombohedral B."], "structure": {"cell": {"a": 7.831, "c": 8.491}, "sites": [["Y", "4d", 0, 0.5, 0.25], ["Y", "4e", 0, 0, 0.2851], ["Rh", "8i", 0.2393, 0, 0], ["B", "16l", 0.2346, 0.3923, 0], ["B", "16m", 0.2372, 0.2372, 0.1514]], "relaxed_in": "r²SCAN", "before_relaxation": {"source": "a guess, made by putting other elements into another crystal's structure, and relaxing or resizing it with learned potentials", "space_group": "I4/mmm", "cell": {"a": 7.784, "c": 8.574}, "sites": [["Y", "4d", 0, 0.5, 0.25], ["Y", "4e", 0, 0, 0.2906], ["Rh", "8i", 0.2381, 0, 0], ["B", "16l", 0.234, 0.3916, 0], ["B", "16m", 0.2374, 0.2374, 0.1522]]}}, "values": {"formation_energy_eV_per_atom": -0.675, "energy_above_hull_meV_per_atom": 0, "cohesive_energy_eV_per_atom": 6.4, "band_gap_eV": 0.0, "states_at_fermi_level_per_eV_per_atom": 0.17, "unenhanced_sommerfeld_coefficient_mJ_per_K2_per_mol_of_atoms": 0.4, "density_g_per_cm3": 6.0, "volume_Å3_per_atom": 10.85, "magnetic_order": "none", "dimensions_of_bonding": 3, "is_polar": false, "nearest_neighbours_Å": {"B–B": 1.69, "Rh–B": 2.19, "Y–B": 2.86}, "neighbours": {"Y1": "16 B (8 at 2.90 and 8 at 2.93 Å) and 4 Rh at 2.95 Å", "Y2": "16 B (4 at 2.86, 8 at 2.89 and 4 at 2.96 Å), 4 Rh at 3.06 Å and 1 Y at 3.65 Å", "Rh": "6 B (2 at 2.19 and 4 at 2.26 Å), 2 Rh at 2.65 Å and 4 Y (2 at 2.95 and 2 at 3.06 Å)", "B1": "4 B (1 at 1.69, 1 at 1.75 and 2 at 1.77 Å), 1 Rh at 2.19 Å and 4 Y (2 at 2.89 and 2 at 2.93 Å)", "B2": "3 B (1 at 1.70 and 2 at 1.77 Å), 2 Rh at 2.26 Å and 4 Y (1 at 2.86, 2 at 2.90 and 1 at 2.96 Å)"}, "lowest_mixture_of_other_formulas": [{"formula": "YB4", "space_group": "P4/mbm", "share_of_atoms": 0.682, "formation_energy_eV_per_atom": -0.66, "structure_is_from": "the Materials Project"}, {"formula": "Y2Rh9B6", "space_group": "P6/mmm", "share_of_atoms": 0.258, "formation_energy_eV_per_atom": -0.702, "structure_is_from": "the Materials Project"}, {"formula": "RhB", "space_group": "P6_3/mmc", "share_of_atoms": 0.061, "formation_energy_eV_per_atom": -0.435, "structure_is_from": "the Materials Project"}], "energy_above_that_mixture_meV_per_atom": -18}, "notes_on_the_results": {"notes": ["Another structure of this formula, one from the Materials Project in space group Pbam, lies 7 meV per atom above the crystal.", "The relaxed crystal is itself among the listed phases, one built by analogy with a form of YNiB₄.", "No lower state came from starting with parallel spins."]}, "run_times": {"relaxation_and_ground_state": ["The learned potential PET-MAD, first guess at the structure, which DFT may not use (24 atoms): 13 s on 4 vCPUs (AMD EPYC).", "r²SCAN single point, 2 runs (24 atoms): 14 s (5×5×5 k-mesh, light settings) and 15 s (32 k-points, spin-polarised) on 4 vCPUs (Intel Xeon).", "r²SCAN single point, 3 runs (24 atoms): from 8 s (5×5×5 k-mesh, spin-polarised, light settings) to 22 s (7×7×7 k-mesh) on 16 vCPUs (Intel Xeon), summing to 39 s.", "r²SCAN relaxation (24 atoms, 192 k-points, 6 steps): 18 s on 16 vCPUs (Intel Xeon).", "r²SCAN single point with band energies (24 atoms, 192 k-points, bands at 94 k-points): 14 s on 16 vCPUs (Intel Xeon).", "Together these used 22 vCPU-minutes."]}}